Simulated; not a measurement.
{"formula": "C14H10Cl2N2", "space_group": "P2_1/c", "property": "spin–orbit splittings at the band edges", "method": {"name": "r²SCAN with spin–orbit coupling", "program": "dft", "known_error": "In our tests on 11 semiconductors with no atom heavier than tellurium, r²SCAN's split-off energies were typically 5% under the measured ones (in Carrier and Wei, arXiv:cond-mat/0403409), while its gaps are usually too narrow, and its spin splittings have had only one test against measurement (Sakano et al., arXiv:1205.3005)."}, "notes": ["The bands, and so the gap, were made self-consistent with spin–orbit coupling, with no atom moved.", "The crystal has an inversion, which with time reversal keeps every level twofold, so no band's spins are split.", "Coordinates of k are in the reciprocal axes of the conventional cell.", "The remaining notes are on the crystal's structure and ground state.", "In a crystal of molecules, the gap in r²SCAN+rVV10 was typically 35 to 45% narrower than by G₀W₀ in our tests."], "values": {"r²SCAN_gap_without_the_coupling_eV": 2.4, "r²SCAN_gap_with_the_coupling_eV": 2.4, "valence_top_at": "Γ", "conduction_bottom_at": "zone-boundary point k = (0.5, 0.5, −0.5)", "valence_spin_splitting_meV": 0, "valence_spin_splitting_coefficient_α_eV_Å": 0, "conduction_spin_splitting_meV": 0, "conduction_spin_splitting_coefficient_α_eV_Å": 0}, "structure": {"cell": {"a": 3.797, "b": 6.941, "c": 22.546, "beta": 92.04}, "sites": [["C", "4e", 0.0201, 0.1208, 0.4357], ["C", "4e", 0.0082, 0.6742, 0.6537], ["C", "4e", 0.0799, 0.701, 0.5938], ["C", "4e", 0.1025, 0.5044, 0.6825], ["C", "4e", 0.2436, 0.5522, 0.5632], ["C", "4e", 0.2688, 0.1389, 0.1509], ["C", "4e", 0.3385, 0.1183, 0.0911], ["H", "4e", 0.0461, 0.4832, 0.7287], ["H", "4e", 0.1252, 0.2135, 0.3223], ["H", "4e", 0.1667, 0.014, 0.4109], ["H", "4e", 0.2914, 0.5736, 0.5166], ["H", "4e", 0.4667, 0.2324, 0.0671], ["N", "4e", 0.061, 0.588, 0.0102], ["Cl", "4e", 0.3979, 0.1509, 0.6876]], "relaxed_in": "r²SCAN+rVV10", "starting_structure": "a measured one from the Crystallography Open Database"}, "ground_state": {"method": "r²SCAN+rVV10", "program": "dft", "energy_above_hull_meV_per_atom": 350, "magnetic_order": "none"}, "notes_on_the_results": {"notes": ["Without the coupling, neither edge is a threefold level that lies clear of the other bands, so no split-off energy is given.", "The remaining notes are on the crystal's structure and ground state.", "Its volume ends 5% smaller than in the measured structure from which it began. The calculation leaves out thermal and zero-point expansion."]}, "run_times": {"this_property": ["r²SCAN single point, 2 runs (56 atoms): 8 s (18 k-points) and 16 s (72 k-points) on 16 vCPUs (AMD EPYC).", "r²SCAN single point with band energies, 2 runs (56 atoms, 18 k-points): 15 s (bands at 61 k-points) and 15 s (bands at 33 k-points) on 16 vCPUs (AMD EPYC).", "r²SCAN+SOC single point with band energies (56 atoms, 18 k-points, with a search for the band edges over many further k-points): 21 s on 16 vCPUs (AMD EPYC).", "Together these used 20 vCPU-minutes."]}}